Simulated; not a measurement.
{"formula": "MoPt6Cu", "space_group": "P4/mmm", "property": "orbital make-up of the electronic states", "method": {"name": "r²SCAN, with Löwdin's projections of the states", "program": "our DFT code", "known_error": "In our tests on 61 crystals, our DFT code and VASP agreed within 0.05 eV on a centre and 1 point on a share nine times in ten, but another choice of orbitals often changes a share by 10 to 60% of itself, and typically moves a centre by 0.1 eV, or by 0.3 for an early metal's d and 0.7 for a metal's p."}, "notes": ["Our DFT code projects the states on free atoms' orbitals, made orthogonal by Löwdin's method, and our own script averages over energy, so counts and shares are approximate.", "A shell's centre is the mean energy of the middle 80% of its filled states, over all its element's atoms, and its marks are the means around their 10% and 90% points. Its count includes its share of the bonds, so a formally empty shell has one too.", "Energies are from the Fermi level, and states are counted down to −12 eV, or −17 for Mo 4d. A shell may have gaps between its marks, so its centre is a mean and needn't be a level. Weight in a distant band can pull a mark far out, and the centre too.", "Densities of states are of both spins, and are converged to about 5%, except beside narrow peaks and in dips. Those at the Fermi level are averaged over about 0.1 eV, so beside a steep edge they take in its tail.", "The rest of the states lies in shells that aren't named, such as most elements' outer s, or in no orbital, as between the atoms. Most metals' empty p shells aren't projected on, so their neighbours' counts and shares take in part of that weight.", "These states are calculated without spin–orbit coupling, which would split Pt 5d."], "caution": "The crystal's structure or ground state is in some doubt; see the notes after the results.", "structure": {"cell": {"a": 3.919, "c": 7.71}, "sites": [["Mo", "1a", 0, 0, 0], ["Pt", "1c", 0.5, 0.5, 0], ["Pt", "1d", 0.5, 0.5, 0.5], ["Pt", "4i", 0, 0.5, 0.2492], ["Cu", "1b", 0, 0, 0.5]], "relaxed_in": "r²SCAN", "starting_structure": "a calculated one from the Open Quantum Materials Database"}, "values": {"filled_shells": {"Mo 4d": {"electrons_per_atom": 5.1, "centre_eV": -3.62, "lower_mark_eV": -6.7, "upper_mark_eV": -0.5}, "Pt 5d": {"electrons_per_atom": 8.9, "centre_eV": -3.77, "lower_mark_eV": -6.3, "upper_mark_eV": -1.0}, "Cu 3d": {"electrons_per_atom": 9.8, "centre_eV": -2.08, "lower_mark_eV": -3.9, "upper_mark_eV": -0.9}}, "states_at_the_fermi_level_per_eV_per_atom": 0.75, "mean_states_per_eV_per_atom_in_ranges_from_the_fermi_level": {"−1.5 to 0 eV": 1.09, "−0.3 to 0 eV": 0.93, "0 to 0.3 eV": 0.67, "0 to 1.5 eV": 0.74}, "shares_at_the_fermi_level_percent": {"Pt 5d": 70, "Mo 4d": 19, "Cu 3d": 4, "the rest": 7}, "states_at_the_fermi_level_per_eV_per_atom_of_its_element": {"Mo 4d": 1.16, "Pt 5d": 0.7, "Cu 3d": 0.22}}, "ground_state": {"method": "r²SCAN", "program": "our DFT code", "energy_above_hull_meV_per_atom": 19, "magnetic_order": "antiferromagnetic", "kind_of_order_is_decided_in_this_method": false}, "notes_on_the_results": {"notes": ["Within 1.5 eV of the Fermi level the density of states, per eV and atom and averaged over about 0.1 eV, is highest (1.52) at −1.30 eV. Within 1.5 eV of the Fermi level it is lowest (0.37) at +1.45 eV.", "The remaining notes are on the crystal's structure and ground state.", "The crystal lies 19 meV per atom above another structure of this formula, one built by analogy with a form of UPt₆Cu, in space group P4/mmm too but with its atoms arranged differently.", "The magnetic order is undecided, since the lowest states are too close to rank with confidence. DFT often gives a metal weak moments that the real one lacks, so this one's may not be real."]}, "run_times": {"this_property": ["Our DFT code, r²SCAN single point with density of states (16 atoms, 243 k-points, 1,445-point k-mesh for the density of states, spin-polarised): 51 s on 16 vCPUs (AMD EPYC)."]}}